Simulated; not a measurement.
{"formula": "CoPdO2", "space_group": "R-3m", "property": "the elastic constants, and the bulk, shear and Young's moduli", "method": {"name": "small strains, starting from the crystal as relaxed in rev-vdW-DF2", "program": "VASP 6.6.1", "run_in": "rev-vdW-DF2", "as_run": ["VASP strained the relaxed crystal, in rev-vdW-DF2."], "in_general": "The cell is strained slightly along each independent direction, its atoms are relaxed, and the elastic constants are read from the stresses, in the ground state's own method and magnetic order. The moduli are Hill's means for a dense polycrystal at 0 K. They say how a perfect crystal gives at first, and nothing of when it yields or breaks. Our DFT code, VASP or ABINIT gives the forces and stresses, and our own scripts fit the constants to them. Outside our DFT code they also relax the atoms, and they correct VASP's stress for its cutoff."}, "notes": ["VASP strained the relaxed crystal, in rev-vdW-DF2."], "values": {"bulk_modulus_in_GPa": 215, "shear_modulus_in_GPa": 88, "Young's_modulus_in_GPa": 233}, "structure": {"cell": {"a": 2.838, "c": 17.782}, "sites": [["Co", "3a", 0, 0, 0], ["Pd", "3b", 0, 0, 0.5], ["O", "6c", 0, 0, 0.3874]], "relaxed_in": "rev-vdW-DF2", "starting_structure": "a calculated one from the Materials Project"}, "notes_on_the_results": {"notes": ["Elastic constants in GPa (atoms relaxed under strains of about 2%, x along a and y in the plane of a and b): C₁₁ = 321, C₁₂ = 125, C₁₃ = 139, C₃₃ = 541, C₄₄ = 58.4, C₁₄ = −5.1.", "A polycrystal, by Hill's mean: bulk modulus 215 GPa, shear modulus 88.1 GPa, Young's modulus 233 GPa, Poisson's ratio 0.32."]}, "run_times": {"this_calculation": ["The learned potential PET-OMat, finite-difference Hessian to precondition DFT's relaxation, 4 runs (4 atoms): 9 to 10 s each on 4 vCPUs (AMD EPYC), summing to 37 s.", "VASP, rev-vdW-DF2 relaxation in a fixed cell for the elastic constants, 4 runs (4 atoms, 26×26×26 k-mesh): from 1.7 h (2 steps) to 2.1 h (3 steps) on 16 vCPUs, summing to 7.5 h.", "Together these used 120 vCPU-hours."]}}